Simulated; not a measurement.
{"formula": "Gd3NbO7", "space_group": "C222_1", "property": "effective masses", "method": {"name": "r²SCAN without spin–orbit coupling or phonons, as the bare bands' conductivity masses, averaged over each edge's carriers at 300 K", "program": "The DFT code and BoltzTraP2 26.3.1", "known_error": "We have no test on magnets, whose masses depend strongly on the functional."}, "notes": ["A carrier's mass is the harmonic mean over directions.", "The distance to the next band is the least at one k-point, among the states within 0.1 eV of the edge.", "Spin–orbit coupling on its heavy atoms can change the masses markedly.", "The moments are held in their order, which a real crystal may have lost at 300 K. Another order, even of nearly the same energy, can halve or double a heavy mass.", "Coordinates of k are in the reciprocal axes of the conventional cell.", "The remaining notes are on the crystal's structure and ground state.", "In a wide-gap oxide of Ti, V, Nb, Ta, Mo or W, the gap in r²SCAN is typically 0 to 15% below the measured edge of absorption, by our tests.", "r²SCAN can choose the wrong magnetic order, or give one to a crystal that really has none."], "caution": "The crystal's structure or ground state is in some doubt; see the notes after the results.", "structure": {"cell": {"a": 7.601, "b": 10.618, "c": 7.522}, "sites": [["Gd", "4a", 0.0349, 0, 0], ["Gd", "8c", 0.2324, 0.2685, 0.7593], ["Nb", "4a", 0.5024, 0, 0], ["O", "4b", 0, 0.1288, 0.25], ["O", "4b", 0, 0.5653, 0.25], ["O", "4b", 0, 0.8612, 0.25], ["O", "8c", 0.1762, 0.3729, 0.0439], ["O", "8c", 0.204, 0.3778, 0.4771]], "relaxed_in": "r²SCAN", "starting_structure": "a calculated one from the Materials Project"}, "values": {"electron_mass_mₑ": 1.5, "electron_masses_by_direction_mₑ": {"along c": 0.79, "along b": 2.3, "along a": 4.0}, "electron_density_of_states_mass_mₑ": 1.8, "effective_density_of_conduction_states_at_300_K_per_cm3": 5.9e+19, "conduction_bottom_at": "Γ", "distance_to_the_next_conduction_band_of_its_spin_eV": 0.09, "hole_mass_mₑ": 2.3, "hole_masses_by_direction_mₑ": {"along a": 1.3, "along b": 3.0, "along c": 4.3}, "hole_density_of_states_mass_mₑ": 2.5, "effective_density_of_valence_states_at_300_K_per_cm3": 9.8e+19, "valence_top_at": "zone-boundary point k = (0, 1, 0)", "distance_to_the_next_valence_band_of_its_spin_eV": 0.03}, "ground_state": {"method": "r²SCAN", "program": "dft", "energy_above_hull_meV_per_atom": 0, "magnetic_order": "antiferromagnetic", "kind_of_order_is_decided_in_this_method": false}, "notes_on_the_results": {"notes": ["The remaining notes are on the crystal's structure and ground state.", "The magnetic order is undecided, since the lowest states are too close to rank with confidence.", "The gap depends on the order: in r²SCAN and on the same k-points, another state, with a net moment of 7.0 μB per formula unit, has a gap that is 0.16 eV narrower."]}, "run_times": {"this_property": ["r²SCAN single point with band energies, 5 runs (22 atoms, 128 k-points, spin-polarised): from 3.0 min (bands at 292 k-points) to 3.8 min (bands at 320 k-points) on 16 vCPUs, summing to 17 min.", "BoltzTraP2, band interpolation and Boltzmann transport (22 atoms, 14 bands, 576 irreducible k-points): 7 s on 4 vCPUs (AMD EPYC).", "Together these used 4.5 vCPU-hours."]}}